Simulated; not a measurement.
{"formula": "BaGeTeO6", "space_group": "P312", "property": "lattice thermal conductivity", "of": {"temperature_K": 300}, "method": {"name": "the phonons' Boltzmann equation with three-phonon, four-phonon and isotope scattering, and wave-like tunnelling between branches, on forces from r²SCAN", "program": "The DFT code, phono3py 4.13 and FourPhonon 1.3, with our own scripts for the force constants", "known_error": "In our test of r²SCAN near 300 K on 44 crystals that are bonded in three dimensions, it lay typically 13% above single crystals' measured values and 50% above polycrystals', and one in ten was off by a factor of 2."}, "notes": ["The crystal is taken as perfectly ordered, and any mixing of its elements on one kind of site, as in a solid solution, would usually lower the conductivity, and greatly if their masses differ widely.", "The conductivity is a mean over directions, for the perfect lattice as it is at 0 K, whether or not that survives to this temperature.", "The force constants were fitted to the forces in 158 randomly displaced supercells, with Born charges found by perturbation theory with r²SCAN.", "The strongest bonds set the cubic forces' share, which says little of a loosely held atom.", "The carriers' medians are weighted by the heat that each mode carries, and that of the free path needn't be the product of the other two. These medians follow whichever modes still carry the heat, so more scattering can raise them.", "The carriers' speed along a direction is only its part that way, and the figures that name no direction are of the mean.", "Branches are counted from the lowest at each wavevector.", "The phonons' mesh has 1,089 wavevectors, and a listed mode's share of the heat is that of all its equivalent wavevectors together. The modes nearest Γ also stand for the longer waves that the mesh misses, so their shares, and those of the lowest frequencies, depend on the mesh.", "Tunnelling between branches is in the conductivity, and is left out of the shares of the heat and of the medians.", "Wavevectors q are in the reciprocal axes of the conventional cell.", "The values leave out spin–orbit coupling.", "The remaining notes are on the crystal's structure and ground state.", "The gap in r²SCAN is typically 20 to 30% too narrow, by our tests."], "structure": {"cell": {"a": 5.11, "c": 5.848}, "sites": [["Ba", "1a", 0, 0, 0], ["Ge", "1d", "1/3", "2/3", 0.5], ["Te", "1f", "2/3", "1/3", 0.5], ["O", "6l", 0.0039, 0.3885, 0.6856]], "relaxed_in": "r²SCAN", "starting_structure": "a calculated one, made by putting other elements into a structure from the Materials Project or the Crystallography Open Database and relaxing it with the learned potential PET-OMat"}, "values": {"conductivity_W_per_m_K": 8.2, "conductivity_by_axis_W_per_m_K": {"a": 10, "b": 10, "c": 4.6}, "isotopically_pure_conductivity_W_per_m_K": 8.4, "conductivity_in_100_nm_grains_W_per_m_K": 5.8, "conductivity_by_axis_within_one_100_nm_grain_W_per_m_K": {"a": 7.3, "b": 7.3, "c": 2.9}, "frequency_below_which_heat_is_carried_in_100_nm_grains_cm-1": {"50%": 94, "90%": 298}, "percent_of_heat_by_the_lowest_three_branches_in_100_nm_grains": 55, "lattice_thermal_diffusivity_mm2_per_s": 4.0, "isochoric_heat_capacity_MJ_per_m3_K": 2.07, "heat_carriers": {"median_free_path_nm": 27, "median_speed_km_per_s": 2.8, "median_lifetime_ps": 11, "percent_of_heat_capacity_that_carries_half_the_heat": 3.0}, "heat_carriers_along_the_best_direction": {"median_speed_km_per_s": 2.2, "median_lifetime_ps": 10, "percent_of_heat_capacity_that_carries_half_the_heat": 2.1}, "heat_carriers_along_the_worst_direction": {"median_speed_km_per_s": 1.9, "median_lifetime_ps": 15, "percent_of_heat_capacity_that_carries_half_the_heat": 0.61}, "frequency_below_which_heat_is_carried_cm-1": {"50%": 72, "90%": 272}, "percent_of_heat_by_frequency_cm-1": {"0 to 50": 29, "50 to 100": 40, "100 to 150": 11, "150 to 200": 7, "200 to 250": 2, "250 to 300": 5, "300 to 350": 4, "over 350": 3}, "percent_of_heat_by_branch": {"1": 17, "2": 19, "3": 29, "4": 4, "5": 5, "6": 5, "7 to 27": 20}, "modes_that_carry_the_most_heat": [{"branch": 3, "at": "q = (1/11, 0, 0)", "equivalent_wavevectors": 6, "frequency_cm-1": 44, "speed_km_per_s": 6.2, "lifetime_ps": 57, "percent_of_heat": 8.4}, {"branch": 3, "at": "q = (1/11, 0, 1/9)", "equivalent_wavevectors": 12, "frequency_cm-1": 51, "speed_km_per_s": 5.6, "lifetime_ps": 16, "percent_of_heat": 3.4}, {"branch": 2, "at": "q = (1/11, 0, 1/9)", "equivalent_wavevectors": 12, "frequency_cm-1": 29, "speed_km_per_s": 3.0, "lifetime_ps": 53, "percent_of_heat": 3.2}, {"branch": 3, "at": "q = (0, 0, 1/9)", "equivalent_wavevectors": 2, "frequency_cm-1": 31, "speed_km_per_s": 4.7, "lifetime_ps": 92, "percent_of_heat": 2.7}, {"branch": 1, "at": "q = (1/11, 0, 1/9)", "equivalent_wavevectors": 12, "frequency_cm-1": 27, "speed_km_per_s": 3.5, "lifetime_ps": 28, "percent_of_heat": 2.3}, {"branch": 3, "at": "q = (1/11, 1/11, 0)", "equivalent_wavevectors": 6, "frequency_cm-1": 72, "speed_km_per_s": 4.8, "lifetime_ps": 18, "percent_of_heat": 1.2}, {"branch": 2, "at": "q = (1/11, 0, 0)", "equivalent_wavevectors": 6, "frequency_cm-1": 25, "speed_km_per_s": 3.6, "lifetime_ps": 21, "percent_of_heat": 1.1}, {"branch": 2, "at": "q = (1/11, 1/11, 0)", "equivalent_wavevectors": 6, "frequency_cm-1": 40, "speed_km_per_s": 3.2, "lifetime_ps": 33, "percent_of_heat": 1.0}], "heat_capacity_weighted_anharmonic_linewidth_percent_of_frequency": 1.1, "cubic_forces_at_classical_thermal_displacements_percent_of_harmonic": 13, "four_phonon_percent_of_heat_carrying_phonons_scattering": 6, "tunnelling_percent_of_conductivity": 2}, "ground_state": {"method": "r²SCAN", "program": "dft", "energy_above_hull_meV_per_atom": 0, "magnetic_order": "none"}, "notes_on_the_results": {"notes": ["The conductivity would be 6% higher without four-phonon scattering, and 1% lower in the relaxation-time approximation.", "Our own correction for the longest sound waves, which phono3py's mesh samples poorly, gives 9% of the conductivity.", "The grains' walls are taken to scatter every phonon. The conductivity in grains includes 0.18 W/(m K) of tunnelling, which was calculated again with the walls' scattering added to the modes' widths. The values by axis within one grain include tunnelling.", "By the fitted force constants, the lowest optical mode at Γ is 93 cm⁻¹, moving the atoms mostly perpendicular to c, with 68% of its kinetic energy on Ba, 13% on Te and 11% on O; and the lowest mode of the waves that double the cell, at L, is 52 cm⁻¹, moving the atoms mostly perpendicular to c, with 58% of its kinetic energy on Ba, 17% on Te and 16% on O. A mode can be low because its atoms are heavy, so these shares needn't show which atom is held most loosely.", "A separate calculation of its harmonic spectrum, by frozen waves, found no imaginary mode at its own wavevectors."]}, "run_times": {"this_property": ["Drawing of randomly displaced supercells: 1 s on 4 vCPUs (Intel Xeon).", "r²SCAN single point, 158 runs: from 7 s (27 atoms, 12 k-points) to 27 s (45 atoms, 2×2×2 k-mesh) on 4 vCPUs (AMD EPYC), summing to 39 min.", "r²SCAN single point, 4 runs (45 atoms, 12 k-points): 8 to 9 s each on 16 vCPUs (AMD EPYC), summing to 35 s.", "r²SCAN DFPT permittivity and Born charges with their ground state (9 atoms, 81 k-points, further k-points of its own for the field's response): 18 s on 4 vCPUs (AMD EPYC).", "phono3py and FourPhonon, phonon Boltzmann transport with three-phonon scattering and randomly sampled four-phonon processes, after a fit of force constants to given forces (9 atoms, 1,089 three-phonon q-points): 4.3 min on 16 vCPUs (Intel Xeon).", "Together these used 3.9 vCPU-hours."]}}